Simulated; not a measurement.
{"formula": "Ca2Sb2S5", "space_group": "P2_1/c", "property": "point defect", "of": {"defect": "Te on Sb's site", "site": ["Sb", "4e", 0.3846, 0.6596, 0.9467]}, "method": {"name": "r²SCAN+rVV10 supercell at one k-point, searched from several starting structures in PBEsol, corrected for its size, and set against HSE06's band edges", "program": "VASP 6.6.1, with our DFT code for the band edges and the permittivity, and pydefect 0.10.1 for the correction"}, "notes": ["Charges from +1 to −3 were calculated, in a supercell of 72 atoms whose images lie 11.4 Å apart. There, at one mean-value k-point, away from Γ, VASP relaxed 21 defect structures with PBEsol, and then, with r²SCAN+rVV10, the best at each charge that the defect held. A relaxation stops, often at its first step in the second functional, once it is predicted to gain under 4 meV more in the first or 8 meV in the second, and that gain is counted. One that runs out of steps may have up to 50 meV left. The size correction (after Kumagai and Oba) uses a static permittivity of 12.1 to 19.0 by axis. Of two sites it is on the one that is lowest at a charge of +1, by 0.05 eV in PBEsol. Its other charges were started only there, and on another site its levels may differ.", "Only the nearest neighbours are listed, so longer bonds may be left out.", "The remaining notes are on the crystal's structure and ground state.", "The gap in r²SCAN+rVV10 is typically 20 to 30% too narrow, by our tests."], "values": {"host_band_gap_eV": 2.14, "stable_charges": [1, -1, -3], "further_charges_may_be_stable": true, "transition_levels": [{"charges": "+1/-1", "above_valence_band_eV": 1.19, "below_conduction_band_eV": 0.96}, {"charges": "-1/-3", "above_valence_band_eV": 1.54, "below_conduction_band_eV": 0.6}], "formation_energy_with_fermi_level_at_valence_band_top_eV": {"+1": -0.34, "0": 0.91, "-1": 2.03, "-2": 3.72, "-3": 5.11}, "formation_energy_with_fermi_level_in_mid_gap_eV": 0.73, "growth_for_these_energies": {"favours_the_defect": "most", "chemical_potentials_from_elements_at_0_K_eV": {"Te": 0.0, "Sb": -0.8}, "in_equilibrium_with": ["elemental S", "elemental Te", "solid Sb₂S₃ from the Materials Project"]}, "capture_of_a_carrier": {"charge_before": -1, "captures": "hole", "zero_phonon_line_eV": 1.12, "relaxation_energy_eV": 0.64, "mean_phonon_energy_meV": 16, "huang_rhys_factor": 39.2, "classical_barrier_to_nonradiative_capture_eV": 0.09, "emission_peak_if_radiative_eV": 0.48, "emission_width_at_300_K_eV": 0.43}}, "structure": {"cell": {"a": 15.04, "b": 5.689, "c": 11.33, "beta": 111.17}, "sites": [["Ca", "4e", 0.1059, 0.2211, 0.3068], ["Ca", "4e", 0.3342, 0.231, 0.1672], ["Sb", "4e", 0.124, 0.7421, 0.5721], ["Sb", "4e", 0.3846, 0.6596, 0.9467], ["S", "4e", 0.0976, 0.7225, 0.2754], ["S", "4e", 0.1209, 0.191, 0.0633], ["S", "4e", 0.2983, 0.7309, 0.1581], ["S", "4e", 0.3044, 0.2206, 0.4033], ["S", "4e", 0.4998, 0.0111, 0.6534]], "relaxed_in": "r²SCAN+rVV10", "starting_structure": "a measured one from the Crystallography Open Database"}, "ground_state": {"method": "r²SCAN+rVV10", "program": "our DFT code", "energy_above_hull_meV_per_atom": 1, "magnetic_order": "none"}, "notes_on_the_results": {"notes": ["Aligned by the mean electrostatic potential, HSE06's valence-band top lies 0.21 eV below r²SCAN+rVV10's, and its conduction-band bottom 0.21 eV above r²SCAN+rVV10's, whose gap is 1.72 eV with the supercell's settings. These values leave out spin–orbit coupling, which narrows the ground state's gap by 0.05 eV. Unless it is said below, a deep level stays put while those edges move, so its depth changes by that edge's shift.", "The level (+1/−1) takes more than one electron at once, but there the charge 0 lies 0.07 eV higher, so near that a negative U isn't shown. The level (−1/−3) takes more than one electron at once (negative U), and there the charge −2 lies 0.15 eV higher.", "At a charge of +1, it has 3 S at 2.37 to 2.47 Å, where Sb had 3 S at 2.44 to 2.55 Å. At a charge of −1, it has 2 S at 2.46 Å, where Sb had 3 S at 2.44 to 2.55 Å (of which 1 S is now 3.61 Å away), and lies 0.8 Å off the site. At a charge of −3, it has 2 S at 2.55 to 2.84 Å, where Sb had 3 S at 2.44 to 2.55 Å (of which 2 S are now 3.65 to 4.42 Å away), and lies 1.8 Å off the site.", "At a charge of −1 the defect can capture a hole from the valence-band top, which frees 1.12 eV. The atoms then move, by 6.9 amu^½ Å in mass-weighted distance, and give 0.64 eV to phonons, so the emission peaks at 0.48 eV. Of that relaxation, 0.12 eV is the correction for the cell's size, mostly for the ions' polarisation beyond it. The motion and its forces are only those within the cell. By the forces that set off that motion, the phonons' mean energy is 16 meV, and so the Huang–Rhys factor is 39. That makes the band 0.24 eV wide at half its height in the cold, and 0.43 eV at 300 K. The two states' parabolas cross 0.09 eV up, which is the classical barrier to capture without light. Any error in HSE06's gap passes into these energies. This capture is at the level (0/−1), 1.12 eV above the valence-band top and 1.02 eV below the conduction-band bottom. That isn't among the levels above, since the state at a charge of 0 misses being stable by 0.07 eV where it comes nearest. In that state, with one unpaired electron and 89% of the atoms' spin on one Te and one S, it has 3 S at 2.46 to 2.89 Å, where Sb had 3 S at 2.44 to 2.55 Å, and lies 0.3 Å off the site. Stiff modes rule the phonons' mean energy, so the Huang–Rhys factor is a lower bound. In our tests in GaN, this method's emission peaks were 0.15 to 0.9 eV too low.", "With the Fermi level less than 0.34 eV above the valence-band top, or less than 0.44 eV below the conduction-band bottom, its energy is below zero, so it would form until it had pushed the Fermi level back."], "on_the_method": {"known_error": "Twenty donors' levels were 0.15 eV from measured ones on average, but the seven deeper than 0.1 eV were 0.4 off and the worst 1.4; formation energies were 0.5 eV off for Schottky and Frenkel pairs, nearly all in halides, and a like calculation of neutral oxygen vacancies was 0.8 eV off."}}, "run_times": {"this_property": ["Our DFT code, r²SCAN single point (36 atoms, 12 k-points): 28 s on 4 vCPUs (AMD EPYC).", "Our DFT code, r²SCAN single point (36 atoms, 48 k-points): 23 s on 16 vCPUs (AMD EPYC).", "Our DFT code, r²SCAN single point with band energies, 6 runs (36 atoms, 12 k-points): from 13 s (bands at 10 k-points) to 52 s (bands at 60 k-points) on 16 vCPUs (AMD EPYC), summing to 2.6 min.", "Our DFT code, HSE06 single point with band energies (36 atoms, 12 k-points, bands at 2 k-points): 3.6 min on 32 vCPUs (Intel Xeon).", "Our DFT code, r²SCAN single point with band energies (36 atoms, 30 k-points, bands at 4 k-points): 25 s on 16 vCPUs (Intel Xeon).", "Our DFT code, r²SCAN DFPT Γ-point phonons, permittivity and Born charges with their ground state (36 atoms, 18 k-points): 92 min on 16 vCPUs (Intel Xeon).", "pydefect, finite-size charge corrections, 23 runs: 1 to 3 s each on 4 vCPUs, summing to 49 s.", "Its runs, timed or not, include those on the perfect crystal, and any on an element, but not those behind its hull of competing phases."]}}